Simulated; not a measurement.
{"formula": "Ag2BiO3", "space_group": "Pnn2", "property": "effective masses", "method": {"name": "r²SCAN without spin–orbit coupling or phonons, as the bare bands' conductivity masses, averaged over each edge's carriers at 300 K", "program": "The DFT code and BoltzTraP2 26.3.1", "known_error": "In our tests against HSE06 with spin–orbit coupling, r²SCAN's mean masses were 8% off for the electrons of 12 semiconductors and 13% off for the holes of nine, which were mostly too light."}, "notes": ["A carrier's mass is the harmonic mean over directions.", "The distance to the next band is the least at one k-point, among the states within 0.1 eV of the edge.", "Spin–orbit coupling on its heavy atoms can change the masses markedly.", "Coordinates of k are in the reciprocal axes of the conventional cell.", "The remaining notes are on the crystal's structure and ground state.", "r²SCAN puts Cu's and Ag's filled d levels too high, so such a compound's gap is typically 0.8 to 1.5 eV too narrow, and can close."], "structure": {"cell": {"a": 6.041, "b": 6.302, "c": 9.594}, "sites": [["Ag", "4c", 0.0278, 0.2466, 0], ["Ag", "4c", 0.2467, 0.4989, 0.257], ["Bi", "2a", 0, 0, 0.3555], ["Bi", "2b", 0, 0.5, 0.646], ["O", "4c", 0.1086, 0.7862, 0.5076], ["O", "4c", 0.1738, 0.8156, 0.1969], ["O", "4c", 0.197, 0.6786, 0.8187]], "relaxed_in": "r²SCAN", "starting_structure": "a measured one from the Crystallography Open Database"}, "values": {"electron_mass_mₑ": 3.0, "electron_masses_by_direction_mₑ": {"along b": 1.7, "along a": 4.4, "along c": 5.0}, "electron_density_of_states_mass_mₑ": 3.7, "effective_density_of_conduction_states_at_300_K_per_cm3": 1.8e+20, "conduction_bottom_at": "zone-boundary point k = (0.5, 0.5, 0.5)", "distance_to_the_next_conduction_band_eV": 0.0, "hole_mass_mₑ": 1.3, "hole_masses_by_direction_mₑ": {"along b": 1.0, "along c": 1.2, "along a": 2.2}, "hole_density_of_states_mass_mₑ": 1.3, "effective_density_of_valence_states_at_300_K_per_cm3": 3.9e+19, "valence_top_at": "zone-boundary point k = (0.5, 0.5, 0.5)", "distance_to_the_next_valence_band_eV": 0.24}, "ground_state": {"method": "r²SCAN", "program": "dft", "energy_above_hull_meV_per_atom": 0, "magnetic_order": "none"}, "notes_on_the_results": {"notes": ["The remaining notes are on the crystal's structure and ground state.", "The crystal's relaxation began in space group Pc with 24 atoms in the primitive cell, and ended within 0.03 Å of the higher symmetry of space group Pnn2."]}, "run_times": {"this_property": ["r²SCAN single point with band energies, 6 runs (24 atoms, 24 k-points): from 23 s (bands at 48 k-points) to 2.4 min (bands at 320 k-points) on 16 vCPUs (AMD EPYC), summing to 8.1 min.", "BoltzTraP2, band interpolation and Boltzmann transport (24 atoms, 6 bands, 617 irreducible k-points): 20 s on 4 vCPUs (Intel Xeon).", "Together these used 2.2 vCPU-hours."]}}